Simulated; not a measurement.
{"material": "amorphous SiO₂/largely crystalline HfO₂ with an oxide layer of Ra", "family": "dipole layers between amorphous silica and largely crystalline hafnia", "design": {"dopant": "Ra", "codopant": null, "share": 50}, "added_cations_1e14_per_cm2": {"Ra": 7.26}, "method": "Learned potentials made this structure. NEP89 quenched the two films, and PET-MAD relaxed them, and then, with every mass set to 25 u, melted the middle of the stack at 5000 K, held it at 3200 K for 4.5 ps, cooled it to 1400 K in 9 ps and then to 100 K, and relaxed it. r²SCAN at 500 eV (PAW, Γ point, dipole correction) then relaxed it for up to 12 steps, towards 0.12 eV/Å. Atoms tagged 0 stayed where the potentials put them, and those tagged 2 moved as one body. The undoped stacks' and crystalline oxides' values were calculated beforehand in the DFT code, with the same PAW files. A threshold shift is the vacuum step of a blank, which is the same stack with a layer of HfO₂, less this stack's.", "check_against_measurements": "This method missed its check: for six elements, differences between mean shifts were 0.32 V off, where 0.25 was allowed and predicting no change gives 0.44. That supports a large change's direction, and not its size. The other quantities are unchecked. No measured shift was compared for Ra.", "limits": "There is no silicon channel, gate metal or fixed charge, and the layer was put at the interface by hand. The potentials have no explicit long-range electrostatics. PET-MAD's energies favour large dipoles more than r²SCAN's do, so it probably exaggerates differences between layers. The slab's free faces can set its gap. The melt's height is fixed by an assumed volume for each oxide, which the added thickness mostly repeats.", "note": "This is one small glass. Its step scatters from glass to glass by 0.6 to 1.2 V, depending on the layer, so only the mean of many is a prediction. A state's shares are as the DFT code divides it among the atoms, and another division would give other shares.", "zero_of_the_shifts": "The blank only adds HfO₂ to HfO₂, which should shift nothing, yet its vacuum step lies 0.26 ± 0.05 V from that of the stack with no layer, for an unknown cause. So the zero of these shifts is unsure by about that much, and those from the blank were mostly more negative than the measured ones.", "threshold_shift_of_all_cells_V": {"mean": -1.057, "standard_error": 0.083, "cells": 127, "mean_from_the_stack_with_no_layer": -0.793}, "r2SCAN": {"vacuum_step_hafnia_less_silica_eV": -0.262, "slab_gap_eV": 3.467, "highest_filled_state_shares": {"O": 0.85, "Si": 0.0, "Hf": 0.0, "Ra": 0.14}, "lowest_empty_state_shares": {"O": 0.69, "Si": 0.18, "Hf": 0.02, "Ra": 0.12}, "threshold_shift_V": -0.883, "largest_force_left_eV_per_angstrom": 0.095, "dopants": {"Ra": {"effective_coordination_number": 5.68, "oxygen_bond_angstrom": 2.787, "share_of_its_oxygens_on_Si": 0.45, "share_of_its_oxygens_on_Hf": 0.52}}, "Si_O_Si_bridges": 44, "oxygens_on_one_Si": 8, "O_O_bonds": 0}, "structure_from_the_learned_potentials": {"cell_angstrom": [10.5, 10.5, 30.0], "elements": "O O O O O O O O O Si O O Si Si O Si Si Si O O O O O O O Si O O O O O Si O O O O O O O O O O Si Si Si O Si O O O Si O O O Si Si O O Si Si Si O Si O Si Si O O Si O Si Si O Hf O O Hf Hf Hf O O Hf Hf O O O O Hf O O O O Hf Hf Hf Hf Hf O O O O Hf Hf O O O Hf O Hf O O O Hf Hf O O Hf O O Hf O Hf O O O Hf Hf O O O O O O Hf O O O O O O O O O O O Ra Ra Ra Ra O O Ra Ra O O Ra O Ra O O", "tags": "0110111011010100010100100010011100100001110011011111110100010000010011112111221212211112112211111122211222221222112122222212122111112212221211111111111111111111", "positions_angstrom": [[2.528, 2.356, 7.759], [2.642, 8.367, 10.752], [8.959, 2.046, 12.214], [9.384, 2.866, 5.486], [2.905, 2.772, 11.871], [0.548, 4.085, 11.736], [9.649, 0.015, 14.002], [5.701, 1.542, 8.144], [4.956, 1.933, 10.627], [1.487, 7.683, 9.899], [9.777, 0.232, 5.756], [1.262, 6.204, 10.534], [1.121, 2.605, 8.533], [9.885, 1.489, 13.471], [4.651, 5.591, 5.216], [5.046, 5.304, 8.371], [5.757, 1.38, 6.531], [9.094, 9.118, 9.645], [10.267, 6.33, 7.572], [9.9, 2.489, 14.785], [6.161, 8.542, 7.874], [0.676, 4.146, 8.376], [4.2, 8.329, 12.935], [8.3, 8.687, 6.204], [2.06, 7.514, 8.357], [2.782, 2.344, 6.14], [3.464, 0.075, 11.61], [6.246, 7.569, 5.431], [6.214, 5.723, 7.339], [7.744, 8.14, 9.824], [10.497, 8.394, 10.104], [10.414, 5.489, 11.124], [2.756, 3.814, 5.452], [6.211, 10.37, 6.057], [7.418, 2.193, 10.071], [10.495, 1.789, 7.692], [9.468, 9.701, 8.21], [2.093, 6.323, 6.047], [4.251, 1.66, 5.918], [5.28, 8.907, 10.495], [1.115, 2.116, 10.073], [1.82, 3.033, 15.837], [6.706, 8.83, 6.377], [8.045, 3.649, 6.073], [3.949, 9.001, 11.52], [4.702, 1.581, 13.314], [3.29, 5.213, 6.035], [6.858, 0.605, 12.225], [0.857, 1.638, 12.754], [5.23, 6.588, 9.414], [4.01, 1.567, 11.855], [5.565, 3.997, 9.189], [8.778, 10.406, 10.615], [9.692, 6.303, 12.269], [1.117, 7.121, 7.086], [6.225, 1.094, 13.714], [1.428, 1.684, 5.492], [7.371, 4.934, 5.244], [9.78, 4.975, 8.338], [1.321, 2.669, 11.584], [6.162, 5.963, 5.733], [6.855, 2.518, 6.096], [9.676, 9.382, 6.64], [8.59, 4.231, 7.512], [10.389, 1.69, 6.06], [6.087, 8.01, 9.396], [3.717, 4.89, 7.565], [0.492, 8.458, 6.394], [7.981, 1.202, 11.219], [9.367, 5.204, 9.887], [5.906, 2.446, 9.459], [0.356, 3.65, 15.638], [3.537, 9.106, 24.784], [1.996, 7.63, 17.269], [8.894, 3.054, 19.412], [8.832, 8.31, 19.19], [1.788, 2.706, 24.353], [1.788, 7.954, 24.351], [10.375, 4.416, 18.991], [7.04, 6.665, 24.72], [5.67, 5.569, 18.981], [3.537, 5.29, 23.253], [5.288, 7.954, 24.352], [3.27, 9.247, 17.188], [5.971, 2.825, 18.661], [1.825, 0.42, 19.1], [7.079, 5.484, 21.161], [0.041, 0.041, 23.253], [0.03, 0.6, 21.057], [1.223, 3.188, 19.66], [0.036, 3.856, 24.777], [5.286, 9.421, 22.964], [1.997, 1.674, 20.667], [5.35, 1.685, 20.54], [5.377, 6.694, 20.6], [0.004, 9.585, 19.46], [7.111, 4.212, 19.537], [7.041, 7.952, 20.871], [0.039, 6.667, 24.72], [3.539, 1.416, 24.726], [1.788, 4.17, 22.962], [6.968, 9.343, 19.359], [3.601, 9.757, 19.144], [8.79, 9.425, 22.96], [1.79, 1.443, 22.772], [8.791, 6.696, 22.766], [8.788, 2.704, 24.346], [0.039, 9.108, 24.778], [8.625, 1.532, 20.703], [7.035, 3.854, 24.773], [5.284, 1.442, 22.766], [7.039, 1.415, 24.717], [8.798, 6.924, 20.668], [1.628, 6.73, 20.622], [5.288, 6.693, 22.768], [0.078, 8.09, 20.904], [5.286, 2.704, 24.347], [8.787, 4.173, 22.958], [8.793, 1.445, 22.764], [0.037, 5.29, 23.251], [1.79, 6.692, 22.768], [7.038, 0.038, 23.251], [5.364, 0.322, 18.985], [3.538, 3.857, 24.779], [3.481, 5.92, 20.985], [7.037, 5.29, 23.251], [3.538, 0.039, 23.257], [10.49, 5.46, 21.008], [7.025, 0.244, 21.062], [3.602, 0.215, 21.061], [2.226, 8.261, 19.46], [3.694, 2.752, 20.461], [1.791, 9.418, 22.96], [8.789, 7.957, 24.348], [6.971, 2.815, 21.043], [3.538, 6.665, 24.723], [0.038, 1.415, 24.723], [5.285, 4.171, 22.957], [5.003, 8.32, 19.489], [7.038, 9.106, 24.777], [0.113, 4.994, 14.797], [8.754, 0.267, 19.129], [8.637, 5.625, 19.017], [3.268, 6.33, 16.482], [1.186, 6.036, 18.618], [8.083, 4.648, 13.667], [7.519, 1.238, 16.79], [9.029, 7.283, 16.724], [3.573, 4.069, 17.909], [7.471, 6.926, 14.725], [10.109, 3.848, 17.082], [2.19, 6.245, 13.858], [5.294, 8.074, 15.645], [0.382, 9.111, 17.592], [6.323, 10.305, 14.654], [1.589, 0.222, 15.596], [7.018, 9.105, 17.389], [8.18, 8.544, 12.952], [1.221, 7.913, 15.471], [6.973, 2.339, 14.376]]}, "structure_after_r2SCAN": {"cell_angstrom": [10.5, 10.5, 30.0], "elements": "O O O O O O O O O Si O O Si Si O Si Si Si O O O O O O O Si O O O O O Si O O O O O O O O O O Si Si Si O Si O O O Si O O O Si Si O O Si Si Si O Si O Si Si O O Si O Si Si O Hf O O Hf Hf Hf O O Hf Hf O O O O Hf O O O O Hf Hf Hf Hf Hf O O O O Hf Hf O O O Hf O Hf O O O Hf Hf O O Hf O O Hf O Hf O O O Hf Hf O O O O O O Hf O O O O O O O O O O O Ra Ra Ra Ra O O Ra Ra O O Ra O Ra O O", "tags": "0110111011010100010100100010011100100001110011011111110100010000010011112111221212211112112211111122211222221222112122222212122111112212221211111111111111111111", "positions_angstrom": [[2.528, 2.356, 7.759], [2.617, 8.412, 10.707], [8.939, 1.959, 12.22], [9.384, 2.866, 5.486], [2.869, 2.736, 11.872], [0.526, 4.034, 11.709], [9.629, -0.164, 13.886], [5.701, 1.542, 8.144], [4.885, 1.94, 10.595], [1.48, 7.666, 9.905], [9.777, 0.232, 5.756], [1.286, 6.176, 10.523], [1.121, 2.605, 8.533], [9.89, 1.325, 13.434], [4.651, 5.591, 5.216], [5.046, 5.304, 8.371], [5.757, 1.38, 6.531], [9.087, 9.091, 9.645], [10.267, 6.33, 7.572], [9.914, 2.264, 14.775], [6.161, 8.542, 7.874], [0.676, 4.146, 8.376], [4.209, 8.146, 12.834], [8.3, 8.687, 6.204], [2.06, 7.514, 8.357], [2.782, 2.344, 6.14], [3.511, 0.033, 11.668], [6.246, 7.569, 5.431], [6.214, 5.723, 7.339], [7.741, 8.101, 9.794], [10.478, 8.349, 10.074], [10.432, 5.469, 11.124], [2.756, 3.814, 5.452], [6.211, 10.37, 6.057], [7.387, 2.151, 10.087], [10.495, 1.789, 7.692], [9.468, 9.701, 8.21], [2.093, 6.323, 6.047], [4.251, 1.66, 5.918], [5.27, 8.91, 10.456], [1.116, 2.081, 10.047], [1.822, 2.774, 15.851], [6.706, 8.83, 6.377], [8.045, 3.649, 6.073], [3.947, 8.955, 11.504], [4.715, 1.655, 13.304], [3.29, 5.213, 6.035], [6.796, 0.562, 12.21], [0.836, 1.519, 12.681], [5.233, 6.581, 9.408], [3.998, 1.552, 11.872], [5.575, 3.992, 9.174], [8.742, 10.357, 10.609], [9.735, 6.287, 12.266], [1.117, 7.121, 7.086], [6.194, 1.05, 13.722], [1.428, 1.684, 5.492], [7.371, 4.934, 5.244], [9.78, 4.975, 8.338], [1.291, 2.608, 11.576], [6.162, 5.963, 5.733], [6.855, 2.518, 6.096], [9.676, 9.382, 6.64], [8.59, 4.231, 7.512], [10.389, 1.69, 6.06], [6.089, 8.007, 9.394], [3.717, 4.89, 7.565], [0.492, 8.458, 6.394], [7.942, 1.141, 11.236], [9.374, 5.201, 9.88], [5.888, 2.432, 9.475], [0.371, 3.399, 15.63], [3.572, 8.846, 24.736], [2.063, 7.34, 17.219], [8.953, 2.783, 19.435], [8.882, 8.024, 19.151], [1.823, 2.446, 24.306], [1.824, 7.695, 24.303], [10.41, 4.13, 18.933], [7.075, 6.405, 24.672], [5.688, 5.227, 18.993], [3.572, 5.031, 23.205], [5.323, 7.694, 24.304], [3.301, 8.988, 17.156], [6.043, 2.508, 18.655], [1.872, 0.139, 19.049], [7.125, 5.202, 21.135], [0.077, -0.219, 23.205], [0.066, 0.31, 21.023], [1.258, 2.896, 19.601], [0.071, 3.596, 24.729], [5.322, 9.161, 22.916], [2.037, 1.387, 20.6], [5.396, 1.393, 20.462], [5.407, 6.405, 20.541], [0.03, 9.287, 19.408], [7.159, 3.91, 19.534], [7.076, 7.652, 20.794], [0.074, 6.407, 24.672], [3.575, 1.156, 24.678], [1.824, 3.91, 22.914], [7.002, 9.049, 19.265], [3.641, 9.461, 19.089], [8.826, 9.165, 22.912], [1.826, 1.183, 22.724], [8.827, 6.436, 22.718], [8.823, 2.444, 24.299], [0.074, 8.848, 24.73], [8.665, 1.232, 20.65], [7.07, 3.594, 24.725], [5.32, 1.182, 22.718], [7.074, 1.155, 24.669], [8.832, 6.638, 20.602], [1.667, 6.433, 20.561], [5.323, 6.433, 22.72], [0.123, 7.79, 20.861], [5.322, 2.444, 24.299], [8.823, 3.913, 22.911], [8.829, 1.185, 22.716], [0.073, 5.03, 23.204], [1.826, 6.432, 22.72], [7.074, -0.222, 23.203], [5.404, 0.017, 18.93], [3.573, 3.597, 24.732], [3.515, 5.64, 20.969], [7.072, 5.03, 23.204], [3.573, -0.221, 23.209], [10.527, 5.169, 20.971], [7.065, -0.045, 21.019], [3.638, -0.066, 21.028], [2.285, 7.969, 19.446], [3.736, 2.444, 20.375], [1.826, 9.159, 22.912], [8.825, 7.697, 24.3], [7.006, 2.527, 21.039], [3.573, 6.405, 24.676], [0.074, 1.155, 24.676], [5.321, 3.911, 22.909], [5.04, 8.014, 19.423], [7.074, 8.846, 24.729], [0.157, 4.765, 14.824], [8.793, -0.002, 19.068], [8.67, 5.332, 18.98], [3.336, 6.08, 16.45], [1.228, 5.745, 18.572], [8.194, 4.476, 13.632], [7.593, 0.99, 16.725], [9.105, 6.954, 16.636], [3.597, 3.796, 17.888], [7.442, 6.678, 14.662], [10.069, 3.578, 17.05], [2.229, 5.983, 13.83], [5.305, 7.892, 15.585], [0.42, 8.833, 17.568], [6.2, 10.23, 14.611], [1.546, -0.068, 15.636], [7.083, 8.832, 17.332], [8.003, 8.432, 12.941], [1.272, 7.644, 15.454], [6.986, 2.244, 14.41]]}, "run_times": ["melt and quench of 2 cells with the learned potential PET-MAD, 64 runs (160 atoms): 1,939 to 7,159 s each on 4 vCPUs (AMD EPYC, Intel Xeon).", "r²SCAN relaxation, 127 runs (160 atoms): 325 to 2,593 s each on 16 vCPUs (AMD EPYC, Intel Xeon).", "HSE06 single point, 4 runs (160 atoms): 514 to 801 s each on 16 vCPUs (AMD EPYC, Intel Xeon)."]}